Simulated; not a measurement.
{"what": "Modifying a surface, as before an etch: added N, on a rearranged form of bare C54-TiSi₂(001)", "coverage": "12 N atoms in the cell, which is 7.7 per nm², or 3/2 for each (1×1) cell of the unreconstructed face", "series": "The coverage changes, through 1, 6, 8, 12, 18 and 24 in the cell.", "method": "Plane-wave PAW DFT in our DFT code, with a smooth cutoff centred on 570 eV, a Γ-centred 3×3 mesh, a dipole correction, and Gaussian smearing of 0.2 eV, extrapolated to zero. Slabs and gases were relaxed in r²SCAN+rVV10. RPBE and rev-vdW-DF2 are single points on the r²SCAN+rVV10 structures and lattice, and of those only rev-vdW-DF2 has dispersion. The cell keeps the untreated lattice, so a modified layer can be strained. Energies have no zero-point, thermal or spin–orbit terms, and none is a barrier. Each slab's energy had a search for lower electronic states, spin-polarised ones included. Each gas is the lowest of a few shapes, in each functional's own lowest spin, which needn't be the measured ground state.", "starting_surface": "Ti₃₂Si₆₄, over 156.7 Å². The slab was cut from the bulk crystal, with 4 atomic layers. The lowest 2 are held at the bulk's places. This four-layer slab takes a slight (2×1) distortion, which is calculated and not a measured one. All that, and any count in its name, describes the surface as it was first made. A further search with nothing added, on learned potentials and then in DFT, found a rearranged form, which is the start here. Its energy against the first, in eV a cell, is -1.05 in r²SCAN+rVV10, -0.67 in RPBE and -0.69 in rev-vdW-DF2. Back bonds broken: 12 Si–Ti and 5 Si–Si. New ones: 1 Ti–Ti, 6 Si–Si and 7 Si–Ti. Atoms other than H, N, O, S and halogens that lie over 1.2 Å from the first places that they best match: 5 Si (up to 3.8 Å; 1 lifted, by up to 1.5) and 2 Ti (up to 3.9 Å). Its top, from which heights count, lies 1.5 Å above the first form's. A real surface needn't have this form.", "search": "Basin hopping with short anneals, on the learned potentials PET-MAD-XS and PET-MAD-S (1.6), which have no spin, tried 9,441 structures, with the added atoms on the surface, in its bonds and beneath it. From the lowest, 200 more were tried on another learned potential. The lowest from a search that began on the surface as it was first made was a start and a candidate too. The lowest structures at a neighbouring coverage (after a further search) and with other added elements were also tried here, first on a learned potential. The surface's own atoms could move, but none was added or lost. A structure didn't count if a molecule had come off, if two like added atoms had bonded, if one lay among the held atoms, or if it stood over 6 Å above the starting top. DFT calculated 22 of them and relaxed 11, with PET-MAD-S choosing the optimiser's steps. DFT ranked them without spin, apart from the few that had a search for lower states, and then tried 18 of the others again with spin. The lowest in this cell needn't be the real surface's form, nor one that it can reach.", "known_errors": "This surface's values haven't been checked against measurements. On elemental metals, r²SCAN+rVV10 overbound 14 measured adatoms by a mean 12% of their bonds (0.41 eV), and RPBE erred by 5%. Against nine measured enthalpies of reactions among main-group gases, the bare electronic energies were off by a mean 2% (0.16 eV) in r²SCAN+rVV10, 8% in RPBE, 5% in rev-vdW-DF2 and 2% in HSE06. Against four of tungsten's fluorides, which also lack spin–orbit coupling, r²SCAN+rVV10 overbound by a mean 7% (0.9 eV). Removal energies haven't been checked against measurements, and aren't etch rates. They can jump by several eV between coverages, with how well the hole heals. Of about 1,600 whose remaining atoms another calculation also reached, a fifth were over 10% lower with the rest in its lowest known form. RPBE's removal energies can be far below the others'. In one test each on Si, TiN and HfO₂, relaxing the slabs in RPBE at its own volume raised them by 1, 5 and 19% (up to 0.65 eV), which closed under a fifth of that difference. A second search, twice as hard and from another seed, ended over 0.05 eV a cell above or below the first in 3 of 78 plain overlayers, and in 33 of 76 rebuilt layers. Those 33 differed by a median 3% of the mean reaction energy (0.04 eV), and four by over 10%. On the same structures and one k-point, VASP differed from our DFT code by a mean 0.7% in both 173 reaction energies (0.01 eV) and 100 removal energies (0.03 eV). Lower structures can still have been missed. A rebuilt layer's shift of levels depends on the structure that its search ended in, which all the methods share. In 76 such layers a second search moved it by a mean 22% (0.24 eV) in r²SCAN+rVV10, and by up to 2 eV, with a change of sign. It moved 78 plain overlayers' shifts by a mean 4%, and seven of those by 0.05 to 0.5 eV.", "lowest_structure_in_r²SCAN+rVV10": "Back bonds broken in the cell: 21. Added atoms that lie beneath a neighbour: 0. Atoms other than H, N, O, S and halogens that lie over 1.2 Å from the starting places that they best match: 3 Si (up to 3.9 Å) and 2 Ti (up to 3.8 Å). New bonds among the surface's own atoms: 1 Ti–Ti, 11 Si–Ti and 6 Si–Si. These changes count from a shifted, turned or mirrored copy of the starting surface, which is nearer to this structure. These changes count from the rearranged start. Of the back bonds of the surface as it was first made it breaks fewer (11), so some may only undo that rearrangement.", "reaction_energies_eV (negative is downhill)": [{"reaction": "1/2 N₂(g) → N(surface)", "mean_from_the_starting_surface": {"r²SCAN+rVV10": -1.65, "RPBE": -0.95, "rev-vdW-DF2": -1.47}, "methods_on_its_sign": "they agree", "mean_from_8_to_12_in_the_cell": {"r²SCAN+rVV10": -1.58, "RPBE": -0.85, "rev-vdW-DF2": -1.31}}, {"reaction": "N(g) → N(surface)", "mean_from_the_starting_surface": {"r²SCAN+rVV10": -6.45, "RPBE": -6.0, "rev-vdW-DF2": -6.62}, "methods_on_its_sign": "they agree"}, {"reaction": "NH₃(g) → N(surface) + 3/2 H₂(g)", "mean_from_the_starting_surface": {"r²SCAN+rVV10": -0.66, "RPBE": -0.14, "rev-vdW-DF2": -0.62}, "methods_on_its_sign": "they agree"}], "taking_off_an_atom": {"about": "The energy to take one atom of the surface into the gas, alone or with ligands from within 5 Å. PET-MAD-S ranked up to 12 unlike atoms that have enough within that reach, mostly with only their own and the nearest others, and DFT relaxed what the easiest of those left behind. That had no further search, so each value is an upper bound on its reaction's energy in this cell. A lone atom was taken from a modified site. Bonds and moves are net changes, since a like atom can drop into the hole. Only these products were tried.", "from_this_surface": [{"leaves_as": "Ti(g)", "its_unpaired_electrons_in_r²SCAN+rVV10": 4, "energy_eV": {"r²SCAN+rVV10": 6.55, "RPBE": 6.25, "rev-vdW-DF2": 6.87}, "methods_on_the_sign": "they agree", "bonds_cut": {"Si–Ti": 8, "Ti–N": 1}, "atoms_tried": 10, "largest_move_of_the_rest_Å": 0.23}], "from_the_starting_surface": [{"leaves_as": "Ti(g)", "its_unpaired_electrons_in_r²SCAN+rVV10": 4, "energy_eV": {"r²SCAN+rVV10": 6.74, "RPBE": 6.46, "rev-vdW-DF2": 7.1}, "methods_on_the_sign": "they agree", "bonds_cut": {"Ti–Ti": 1, "Si–Ti": 6}, "atoms_tried": 8, "largest_move_of_the_rest_Å": 0.59}]}, "the_modified_layer": {"about": "All in r²SCAN+rVV10, as means over each group. For the surface's own atoms, two numbers are the values before and after the modification. Bonds are judged by distance. A back bond joins two of the starting surface's atoms, other than H and terminal groups, and counts as broken once it's 25% longer or another atom has gone into it. ICOHP (more negative for a stronger covalent bond, and not a bond energy) and the bond order ICOBI come from our DFT code's own, still provisional projection, and compare only between bonds of the same elements. Bader's charges are left out where their basins are in doubt. Löwdin's depend on the projection, and show only trends.", "added_atoms": [{"atoms": "7 N, bonded to 2 Si and 1 Ti", "height_over_those_Å": 0.8, "Bader_charge_e": -2.15, "Löwdin_charge_e": -0.89, "N–Ti": {"length_Å": 1.995, "range_Å": [1.95, 2.03], "ICOHP_eV": -4.01, "ICOBI": 0.7}, "N–Si": {"length_Å": 1.717, "range_Å": [1.69, 1.77], "ICOHP_eV": -8.39, "ICOBI": 0.84}}, {"atoms": "5 N, bonded to 2 Si and 2 Ti", "height_over_those_Å": 0.68, "Bader_charge_e": -2.2, "Löwdin_charge_e": -0.89, "N–Ti": {"length_Å": 2.208, "range_Å": [2.01, 2.39], "ICOHP_eV": -2.49, "ICOBI": 0.43}, "N–Si": {"length_Å": 1.721, "range_Å": [1.69, 1.75], "ICOHP_eV": -8.28, "ICOBI": 0.81}}], "lowest_and_highest_added_atom_over_the_starting_top_Å": [-1.38, -0.59], "mean_distance_to_the_nearest_like_added_atom_Å": {"N": 2.87}, "the_surface's_atoms": [{"atoms": "6 Si, bonded to 1 N of the added atoms", "rise_Å": 0.03, "Bader_charge_e": [-0.64, 0.42], "change_of_Löwdin_charge_e": 0.49, "back_bonds_an_atom": {"before": 6.0, "kept": 5.5, "broken": 0.5, "new": {"Ti": 0.8, "Si": 0.2}}, "kept_back_bonds": {"to": "Si, Ti", "length_Å": [2.601, 2.589], "ICOHP_eV": [-2.49, -2.31], "ICOBI": [0.431, 0.344]}}, {"atoms": "3 Si, bonded to 2 N of the added atoms", "rise_Å": -0.4, "Bader_charge_e": [-0.76, 1.44], "change_of_Löwdin_charge_e": 1.03, "back_bonds_an_atom": {"before": 5.0, "kept": 3.3, "broken": 1.7, "new": {"Ti": 0.7, "Si": 1.0}}, "kept_back_bonds": {"to": "Si, Ti", "length_Å": [2.621, 2.639], "ICOHP_eV": [-2.29, -1.78], "ICOBI": [0.434, 0.261]}}, {"atoms": "4 Si, bonded to 3 N of the added atoms", "rise_Å": -0.1, "Bader_charge_e": [-0.52, 2.59], "change_of_Löwdin_charge_e": 1.35, "back_bonds_an_atom": {"before": 5.2, "kept": 2.0, "broken": 3.2, "new": {"Ti": 0.8, "Si": 0.2}}, "kept_back_bonds": {"to": "Si, Ti", "length_Å": [2.579, 2.713], "ICOHP_eV": [-2.38, -1.55], "ICOBI": [0.388, 0.223]}}, {"atoms": "7 Ti, bonded to 1 N of the added atoms", "rise_Å": 0.01, "Bader_charge_e": [1.25, 1.31], "change_of_Löwdin_charge_e": 0.03, "back_bonds_an_atom": {"before": 8.1, "kept": 7.3, "broken": 0.9, "new": {"Si": 1.4, "Ti": 0.3}}, "kept_back_bonds": {"to": "Si, Ti", "length_Å": [2.676, 2.709], "ICOHP_eV": [-1.68, -1.52], "ICOBI": [0.339, 0.299]}}, {"atoms": "2 Ti, bonded to 2 N of the added atoms", "rise_Å": 0.07, "Bader_charge_e": [1.23, 1.48], "change_of_Löwdin_charge_e": 0.18, "back_bonds_an_atom": {"before": 6.5, "kept": 5.0, "broken": 1.5, "new": {"Si": 1.5}}, "kept_back_bonds": {"to": "Si, Ti", "length_Å": [2.617, 2.721], "ICOHP_eV": [-1.96, -1.43], "ICOBI": [0.443, 0.292]}}, {"atoms": "2 Ti, bonded to 3 N of the added atoms", "rise_Å": 0.02, "Bader_charge_e": [1.27, 1.69], "change_of_Löwdin_charge_e": 0.37, "back_bonds_an_atom": {"before": 6.5, "kept": 4.5, "broken": 2.0, "new": {"Si": 1.5}}, "kept_back_bonds": {"to": "Si", "length_Å": [2.62, 2.678], "ICOHP_eV": [-1.9, -1.32], "ICOBI": [0.385, 0.242]}}], "broken_back_bonds_in_the_cell": 21}, "levels_eV": {"work_function_before_and_after": {"r²SCAN+rVV10": [4.5, 4.67], "RPBE": [4.3, 4.46], "rev-vdW-DF2": [4.58, 4.83]}, "its_change": {"r²SCAN+rVV10": 0.17, "RPBE": 0.16, "rev-vdW-DF2": 0.25}}, "other_structures": {"others_that_r²SCAN+rVV10_relaxed_to_within_0.01_to_0.2_eV_a_cell": 4, "some_with_other_sites_or_bonds (which needn't be the next lowest)": [{"r²SCAN+rVV10_energy_above_this_one_eV_a_cell": 0.17, "added_atoms": "9 N bonded to 2 Si and 1 Ti; 2 N bonded to 2 Si and 2 Ti; 1 N bonded to 2 Si and 3 Ti, with at least one of those over 0.6 Å above it. Broken bonds of the surface's own: 24. New ones: 13."}]}, "structure": {"about": "Relaxed in r²SCAN+rVV10, in Cartesian Å, and without its 48 deepest atoms.", "cell": [[12.547, 0.0, 0.0], [-1.763, 12.492, 0.0], [0.0, 0.0, 26.0]], "added": ["N 12.32 0.63 9.39", "N 5.88 6.86 9.38", "N 2.02 9.99 9.37", "N 3.80 4.94 9.37", "N 2.72 0.38 9.34", "N 0.96 5.34 9.32", "N -0.14 8.08 9.30", "N 6.76 2.34 9.20", "N 11.18 3.74 9.16", "N -0.70 10.72 8.68", "N 3.26 7.64 8.63", "N 2.01 2.86 8.60"], "others": ["Si -0.56 12.40 8.76", "Si 0.51 9.55 8.72", "Si 4.41 6.38 8.70", "Si 2.31 4.52 8.68", "Si 3.36 1.79 8.59", "Si 3.36 9.36 8.52", "Si 7.13 6.01 8.49", "Ti 5.19 3.78 8.48", "Si 7.52 10.95 8.47", "Ti 0.07 2.36 8.47", "Ti 2.34 11.76 8.44", "Ti 1.32 7.05 8.44", "Ti 9.57 5.34 8.42", "Ti 6.29 8.59 8.42", "Si 7.76 3.53 8.41", "Si 8.73 7.82 8.40", "Si 10.91 0.24 8.40", "Ti 8.29 0.91 8.39", "Si 5.10 11.04 8.38", "Si 11.08 7.46 8.36", "Si -0.43 4.97 8.35", "Si 5.68 1.29 8.32", "Si 10.01 2.79 8.28", "Ti 9.99 10.06 8.28", "Ti -0.06 10.92 6.39", "Si 4.53 5.25 6.37", "Ti 3.63 7.77 6.37", "Ti 2.64 3.10 6.36", "Si 0.90 0.97 6.35", "Si 0.87 8.45 6.31", "Si 1.93 5.65 6.31", "Si 2.72 10.37 6.29", "Si 5.43 9.86 6.29", "Si 6.39 7.23 6.28", "Si 3.50 0.58 6.28", "Si 9.77 11.52 6.28", "Si 10.82 8.78 6.28", "Si 7.17 12.03 6.27", "Ti 8.12 9.36 6.26", "Ti 4.51 12.47 6.25", "Si 9.00 6.70 6.25", "Ti 7.17 4.69 6.25", "Si 5.38 2.61 6.24", "Si -0.04 3.68 6.24", "Si 8.01 2.13 6.23", "Ti -0.86 6.22 6.23", "Si 9.91 4.14 6.22", "Ti 10.73 1.57 6.21"]}, "run_times": ["r²SCAN+rVV10 relaxation of the starting surface in our DFT code, with other functionals' single points, 2 runs (96 atoms): 1,681 to 2,673 s each on 16 vCPUs (AMD EPYC, Intel Xeon).", "r²SCAN+rVV10 relaxations of a gas in our DFT code, with other functionals' single points, 5 runs (1 to 4 atoms): 29 to 352 s each on 8 vCPUs (AMD EPYC, Intel Xeon).", "r²SCAN+rVV10 relaxations with the treatment undone, in our DFT code (96 atoms): 175 s on 32 vCPUs (AMD EPYC).", "r²SCAN+rVV10 relaxations of the surfaces that products leave behind, in our DFT code, with other functionals' single points, 2 runs (95 to 107 atoms): 2,516 to 4,772 s each on 32 vCPUs (Intel Xeon).", "basin hopping on the learned potentials PET-MAD-XS and PET-MAD-S (1.6), 5 runs (108 atoms): 1,928 to 2,869 s each on 16 vCPUs (AMD EPYC, Intel Xeon).", "random changes to structures, with no calculation: 9 s on 4 vCPUs (AMD EPYC).", "relaxations with a learned potential, and not DFT, 4 runs (108 atoms): 1 to 34 s each on one shared H100.", "r²SCAN+rVV10 relaxations of a coverage's candidates in our DFT code, with other functionals' single points, 3 runs (108 atoms): 2,998 to 5,962 s each on 32 vCPUs (AMD EPYC 9755, Intel Xeon)."]}